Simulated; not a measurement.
{"formula": "Fe2CoRuP2", "space_group": "Pmc2_1", "property": "Bader charges", "method": {"name": "r²SCAN, with Bader's analysis of the density", "program": "our DFT code", "known_error": "In our tests on over 100 crystals, our DFT code's and VASP's mean charges of an element differed by 0.01 e in the median, and by about 0.3 e at most, in perchlorates, where our DFT code's match a calculation with all the electrons."}, "notes": ["Sites are numbered by element in the order of the structure's list, and are given only where an element's atoms differ by 0.05 e or more.", "A Bader charge is not an oxidation state: in a salt it's usually smaller, and in an alloy it also counts how the atoms share the space.", "Our own script averages the atoms' charges, and gives any maximum of the density on a bond between two like atoms of a non-metal or metalloid to those atoms.", "Electrons between the atoms, as in an electride, count as an atom's unless the density has a maximum there.", "The remaining notes are on the crystal's structure and ground state.", "r²SCAN puts the magnetic metals Cr, Fe and Co too low in energy beside many of their compounds, so one that has been made can seem unstable, most of all where that element is among its competing phases.", "r²SCAN can give a metal moments that are too large, or that the real one lacks, and can choose the wrong order."], "values": {"mean_charges_e": {"Fe": 0.47, "Co": 0.1, "Ru": 0.1, "P": -0.57}, "charges_of_unlike_sites_e": {"Fe1": 0.69, "Fe2": 0.25, "P1": -0.52, "P2": -0.62}, "mean_basin_volumes_Å3": {"Fe": 9.7, "Co": 9.5, "Ru": 13.7, "P": 12.6}}, "structure": {"cell": {"a": 3.571, "b": 6.541, "c": 5.8}, "sites": [["Fe", "2a", 0, 0.0784, 0], ["Fe", "2b", 0.5, 0.1816, 0.3361], ["Co", "2a", 0, 0.315, 0.6204], ["Ru", "2b", 0.5, 0.4132, 0.9499], ["P", "2a", 0, 0.3689, 0.2438], ["P", "2b", 0.5, 0.1292, 0.7091]], "relaxed_in": "r²SCAN", "starting_structure": "a calculated one from the Open Quantum Materials Database"}, "ground_state": {"method": "r²SCAN", "program": "our DFT code", "energy_above_hull_meV_per_atom": 18, "magnetic_order": "ferromagnetic"}, "run_times": {"this_property": ["Our DFT code, r²SCAN single point with Bader charges (12 atoms, 672 k-points, spin-polarised): 2.0 min on 16 vCPUs (AMD EPYC)."]}}